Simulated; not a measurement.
{"title": "Selective deposition: Mo(CO)₆ [hexacarbonylmolybdenum] on a layer of the inhibitor C₆H₆ [benzene] on bare Mo(110)", "layer": {"each_molecule_binds_by": "C₆H₆ → C₆H₅* + ½ H₂", "molecules_in_the_full_cell": 4, "molecules_per_nm2": 2.6, "note": "The layer is taken as given here, whether or not it would form and last at a process's temperature."}, "notation": "A star marks what is bound to the surface, and an inhibitor's group is written as its formula in square brackets.", "series": [{"series": "Selective deposition: Mo(CO)₆ [hexacarbonylmolybdenum] on a layer of C₆H₆ [benzene] on each surface", "what_changes": "the surface"}, {"series": "Selective deposition: each precursor on a layer of C₆H₆ [benzene] on bare Mo(110)", "what_changes": "the precursor"}, {"series": "Selective deposition: Mo(CO)₆ [hexacarbonylmolybdenum] on a layer of each inhibitor on bare Mo(110)", "what_changes": "the inhibitor"}], "method": {"slab": "The slab was cut from the bulk crystal, with 4 atomic layers. The lowest 2 are held at the bulk's places. Its pattern was then repeated in a wider cell. Learned potentials proposed the layer's packing. For this record DFT relaxed all but the 44 held atoms of the slab's 132 (Mo₈₈C₂₄H₂₀), in a periodic cell of 12.96 by 13.34 Å at 117° (1.54 nm²) that is 27.5 Å high. Those atoms and that height are the full layer's.", "dft": "Plane-wave PAW DFT, with a cutoff of 540 eV (around which the plane waves fade out), a 2×2 mesh of k-points shifted from Γ by 0.5 and 0.5 of a step, Gaussian smearing of 0.2 eV and a dipole correction. Each gas is one molecule in a box, at the same cutoff. Structures were converged on r²SCAN+rVV10's own forces, to 0.05 eV/Å, or at worst 0.1, unless a doubt says otherwise, by our optimiser, in which a learned potential only chooses the next point. Each energy is then a single point with a search for lower electronic states, magnetic ones included. The values in optB88-vdW and rev-vdW-DF2 are such single points on r²SCAN+rVV10's structures, and not those methods' own minima or saddles.", "search": "The structures were proposed by the potential PET-MAD (PET-MAD-S 1.6, learned from r²SCAN without spin), with D3(BJ) added. For binding, the whole precursor was dropped on the layer from up to 32 starts, and the lowest were briefly annealed with the layer. A reaction's own start counts as bound too, unless the potential's way in to it has a hump that would hinder it. A lower start behind such a hump is noted, or listed as a reaction if it binds by over 1.8 eV. Each search's energies count from the lowest, in DFT, of a few forms of the layer alone, among them any lower one that it had itself made. These reactions were searched, unless a note says otherwise: the sort that is fastest on the clean face and up to two others, at the roomiest places that the layer leaves, and the likeliest of a few sorts of attack on the inhibitor. For each, the precursor was lowered into the layer from up to 32 starts, held with its bonds half made, and annealed. The lowest structures were climbed to saddles, or scanned along those bonds. Where the top was low, the precursor was also drawn back out by stages, to look for a higher point on its way in. DFT then converged the best path's top and its products, but didn't follow the path between them. A saddle has a negative curvature in DFT along the reacting bonds, and may have soft unstable motions besides. Where none was reached, the top is a structure that springs held, without the springs' energy, which can lie above or below the true saddle. Where the way in has a top too, the values are for the one whose free energy at 500 K is estimated to be higher, and each rate takes whichever is higher by its own method and temperature. A second learned potential also annealed some of the best structures, and its structure is used where DFT found that clearly lower. A lower pose or path, or another reaction altogether, may exist.", "states": "All of these are r²SCAN+rVV10's, unless a key names another method. An atom's number is its place in the cell, and a bonded neighbour is any atom within about 1.3 times the sum of the covalent radii, which at a saddle can be a mere contact. Energies count from the surface before the step, with any arriving gas far away. The dipole is the whole cell's, and is positive where its positive end is on top. The room above a site is the mean distance to the inhibitors' nearest heavy atom from points 1.5, 3 and 4.5 Å above it, each counted up to 6 Å. Positions are those of the precursor and the atoms that hold it, with the vacuum along +z.", "rates": "Rates are by transition-state theory, from each named method's energies on r²SCAN+rVV10's structures, with a value for each temperature. The spread is the range of the methods' logarithms. rev-vdW-DF2 and optB88-vdW are close kin, so their agreement shows little. Gases are ideal, with their translation, rigid rotation, symmetry number and spin. Estimated vibrations come from a rule of ours, which turns a gas's rigid motions into soft vibrations and is fitted to calculated ones, so their prefactors are only typical ones. On 919 calculated states, most of them outside that fit, it misses the free energy's thermal part by 12% on average (about 13-fold in a rate at 280 °C), and by far more with bulky ligands, so it's shifted to match a like calculated state where there is one. For a bulky precursor that is bonded or reacting on an insulator's layer, that shift instead comes from fits of ours to how tightly its structure is held, made on about 4,000 calculated states. With each face left out in turn, they miss those states' thermal part by 5% on average (about threefold in a rate at 250 °C). They're less sure in the most crowded states, and at a top that is no saddle. On a conductor's layer the same fits are used, and are less sure, since they were made on insulators. They're corrected there by half of their mean miss on the clean face, for that precursor or else for others. Every site is taken to cover 0.2 nm², to match the calculated one, to ignore its neighbours and to trap each molecule that strikes it while it's empty. Desorption follows from that by detailed balance. “At once” marks a constant over kT/h, about 10¹³ s⁻¹, where this theory fails and no spread is given. A reaction's rate is how fast an unreacted site is converted for good, if that were its only reaction. A product can fall back until its by-product leaves, or until a further step uses it up, which is assumed to take a second. Only the time that a site spends unreacted is counted, unless a reaction's note says otherwise, so a rate can exceed that step's. The rate includes the wait for a molecule, so it can't exceed the collisions, and methods that all reach that limit may still differ on the barrier. Tunnelling, other conformers and a weakly bound molecule's free gliding are left out, so the spread isn't the whole error. These are single steps on an ideal face, and not rates of growth."}, "known_errors": ["This method's transition states missed our check against measurements: r²SCAN+rVV10 put 18 of 19, mostly of small molecules on silicon and metals, lower against the gas than experiments do, and was off by 0.38 eV on average (76% of their mean size, or 3.7 decades in a rate at 250 °C), and rev-vdW-DF2 by 0.30 eV (59%). A second check judged r²SCAN+rVV10's mean errors by pass marks that we fixed beforehand. Its measurements are mostly of small molecules, and its desorptions mostly of weakly bound ones, near 200 K. The 55 free-energy barriers to desorption from metals were 22% off, mostly too high, which passes, but is no better than guessing one value for all (rev-vdW-DF2 was 30% off, mostly too low, and misses). Without Au and Ag r²SCAN+rVV10's error is 32%, which would miss. The 31 on bare oxides and graphite were 18% off, which passes (rev-vdW-DF2 was 29% off, and misses). The 20 prefactors of desorption were 1.5 decades off, mostly too high, which only just passes, but is no better than guessing one value for all. The 16 free-energy barriers to a first reaction on metals were 26% off, mostly too low, which misses (rev-vdW-DF2 was 26% off, mostly too low, and misses). The 14 free-energy barriers to a layer's decomposition on metals were 51% off, mostly too high, which misses, and is no better than guessing one value for all (rev-vdW-DF2 was 50% off, and misses). The worst was four times too high, in a perfect layer that left its fragments no free site, and 3 more layers gave no value. The 10 chances that a precursor reacts at a collision were 4.2 decades off, too high in 8, which misses, and is no better than guessing one value for all (rev-vdW-DF2 was 4.0 decades off, too high in 8, and misses). About half of those references are our estimates from the dose that saturates a face, whereas the calculation is for its best site. The 12 chances that H₂ or CH₄ reacts at a collision with a metal were 1.6 decades off, too high in 12, which passes (rev-vdW-DF2 was 1.0 decades off, too high in 10, and passes). The 43 full layers' densities were 27% off, which misses. On metals the outcome was right for 42 of 43 molecules that react on heating, and 18 of 27 that leave whole, which misses. Another 5 of its slowest cases hadn't ended. No rate was checked for a precursor of Mo, Ru or Hf, on a native oxide, or for any precursor on a layer.", "The layer is one packing in a small periodic cell, on an ideal slab, and a missing molecule repeats in every cell. A real layer has a range of gaps, and boundaries and dirt, and can spread aside to make room. A co-reactant can also change it, as by hydrolysing a silane's remaining ligands. So these numbers don't say whether a real film grows. No barrier in a layer has been checked against a measurement.", "Forty cases on layers were searched again, from another seed and with twice the effort. In r²SCAN+rVV10, 76 bound states moved by 0.06 eV on average (5% of the binding), and three were lower by 0.2 to 0.9 eV. 126 reactions' tops moved by 0.15 eV (13% of their mean distance from the gas's level): 12 were lower by 0.2 to 1.3 eV, and 14 higher by 0.2 to 1.0. So the fastest rate at 250 °C moved over a hundredfold on 17 of 75 faces. Both searches share their potentials and their rules for sites, and can miss the same path.", "Outside the rates, energies are electronic ones, extrapolated to no smearing, with no zero-point, thermal or entropy terms and no spin–orbit coupling. They hold for this slab and coverage, and the slab's size wasn't varied for this case.", "These are calculated steps on ideal slabs, and no forecast of whether or where a film grows, even where the methods agree. A rule that we built on such steps called 22 of 50 published cases of selective deposition rightly (44%), where always saying “no selectivity” gets 25."], "on_the_full_layer": {"the_layer_alone": {"room_above_the_roomiest_site_Å": 2.8, "work_function_eV": 3.43, "dipole_e_Å": 1.19}, "binding": {"value": {"quantity": "adsorption energy of the whole precursor, which is negative where it binds", "eV": {"r²SCAN+rVV10": -0.57, "optB88-vdW": -0.63, "rev-vdW-DF2": -0.44}, "agreement": "The slab's 3 methods with dispersion agree on the sign, and span 0.19 eV, or 33% of r²SCAN+rVV10's value."}, "held_by": "no bond or hydrogen bond, going by distances", "shortest_distances_Å": {"its O to an inhibitor's H": 2.57}, "height_of_its_Mo_above_the_undisturbed_layer's_highest_heavy_atom_Å": 3.8, "bader_charge_of_the_bound_molecule_e": -0.04, "notes_on_the_results": {"doubts": ["The whole precursor binds more strongly once it has entered between the inhibitors, which is listed as a reaction."]}}, "reactions": [{"sort": "scission of its Mo–CO bond", "equation": "Mo(CO)₆ → Mo(CO)₅* + CO*"}, {"sort": "the whole precursor's entry between the inhibitors, to bind there", "equation": "Mo(CO)₆ → Mo(CO)₆*, between the inhibitors"}], "not_searched": ["No attack on the inhibitor was searched, since none of the usual sorts suits it and this precursor."], "rates": {"celsius": [150, 250, 350], "gas_pressure_Pa": 10, "log10_collisions_with_a_site_per_second": [4.2, 4.2, 4.1], "the_whole_molecule": {"vibrations": "estimated", "entropy_of_adsorption_J_per_mol_K_at_250_C_and_1_bar": -162, "desorption": {"log10_prefactor_per_second_at_250_C": 16.4, "arrhenius_activation_energy_eV_at_250_C": {"r²SCAN+rVV10": 0.45, "optB88-vdW": 0.51}, "log10_rate_constant_per_second": {"r²SCAN+rVV10": [11.0, 12.1, 12.7], "rev-vdW-DF2": [12.5, "at once", "at once"], "optB88-vdW": [10.3, 11.5, 12.3], "spread": [2.2, null, null]}}, "log10_share_of_sites_taken_if_it_did_not_react": {"r²SCAN+rVV10": [-6.8, -7.9, -8.6], "rev-vdW-DF2": [-8.3, -9.1, -9.6], "optB88-vdW": [-6.1, -7.3, -8.1], "spread": [2.2, 1.8, 1.5]}}, "reactions": [{"equation": "Mo(CO)₆ → Mo(CO)₅* + CO*"}, {"equation": "Mo(CO)₆ → Mo(CO)₆*, between the inhibitors"}]}}, "on_the_layer_with_one_molecule_missing": {"the_layer_alone": {"room_above_the_roomiest_site_Å": 4.5, "work_function_eV": 3.64, "dipole_e_Å": 1.02}, "binding": {"doubts": ["Some of these results are doubtful; see the notes after them."], "value": {"quantity": "adsorption energy of the whole precursor, which is negative where it binds", "eV": {"r²SCAN+rVV10": -4.88, "optB88-vdW": -4.06, "rev-vdW-DF2": -4.29}, "agreement": "The slab's 3 methods with dispersion agree on the sign, and span 0.82 eV, or 17% of r²SCAN+rVV10's value."}, "held_by": "bonding of its C to the face's Mo, bonding of its Mo to the face's Mo and bonding of its O to the face's Mo", "shortest_distances_Å": {"its C to the face's Mo": 1.99}, "height_of_its_Mo_above_the_undisturbed_layer's_highest_heavy_atom_Å": 0.0, "bader_charge_of_the_bound_molecule_e": -3.59, "notes_on_the_results": {"doubts": ["It counts as whole here, but has taken so much charge from the surface that it has all but reacted."]}}, "reactions": [{"sort": "scission of its Mo–CO bond", "equation": "Mo(CO)₆ → Mo(CO)₅* + CO*", "outcome": "Its products lie above any top that was found, so it rises to them.", "values": [{"quantity": "reaction energy with all the products on the surface, from the layer and the gas apart", "eV": {"r²SCAN+rVV10": -4.75, "optB88-vdW": -4.03, "rev-vdW-DF2": -4.21}, "agreement": "The slab's 3 methods with dispersion agree on the sign, and span 0.72 eV, or 15% of r²SCAN+rVV10's value."}], "states": [{"state": "the products on the surface", "energy_eV": -4.75, "lengths_Å": {"Mo122–C125": 2.99, "Mo122–Mo86": 2.96, "C125–Mo87": 2.27}, "height_of_its_Mo_above_the_undisturbed_layer's_highest_heavy_atom_Å": 0.1, "bonded_neighbours_Å": {"Mo86": "C125 2.20, C127 2.31, 11 Mo at 2.64 to 3.17", "Mo87": "C125 2.27, 10 Mo at 2.66 to 3.13", "Mo122": "C131 1.96, C129 2.03, C133 2.04, C123 2.18, C127 2.24, O126 2.49, Mo81 2.95, Mo86 2.96, Mo82 3.08", "C125": "O126 1.25, Mo68 2.06, Mo86 2.20, Mo87 2.27"}, "bader_charges_e": {"Mo86": 0.43, "Mo87": 0.25, "Mo122": 1.33, "C125": 0.07}, "work_function_eV": 4.23, "dipole_e_Å": 0.51}], "positions_Å": {"the products on the surface": "Mo68 -2.67 -0.58 12.71; Mo77 4.95 -1.65 12.68; Mo80 3.02 3.22 12.73; Mo81 2.78 0.48 12.65; Mo82 2.24 -2.18 12.65; Mo85 0.33 2.69 12.56; Mo86 0.04 0.07 12.64; Mo87 -0.38 -2.71 12.64; Mo122 1.53 -0.50 15.13; C123 3.35 -1.34 14.26; O124 4.50 -1.56 14.76; C125 -1.19 -1.11 14.03; O126 -0.83 -1.29 15.22; C127 1.40 1.39 13.95; O128 1.55 2.70 14.32; C129 1.70 -2.12 16.35; O130 1.86 -3.03 17.03; C131 3.05 0.38 16.00; O132 3.92 0.93 16.52; C133 0.51 0.74 16.38; O134 0.00 1.53 17.03"}}, {"sort": "the reaction of a pose as DFT relaxed it", "equation": "Mo(CO)₆ → its products* (Mo–C parted)", "outcome": "A pose that the learned potential had reached from the gas, with springs keeping the precursor whole, reacted as DFT relaxed it. No barrier before that pose was searched for.", "values": [{"quantity": "reaction energy with all the products on the surface, from the layer and the gas apart", "eV": {"r²SCAN+rVV10": -3.79, "optB88-vdW": -3.1, "rev-vdW-DF2": -3.26}, "agreement": "The slab's 3 methods with dispersion agree on the sign, and span 0.69 eV, or 18% of r²SCAN+rVV10's value."}], "states": [{"state": "the products on the surface", "energy_eV": -3.79, "height_of_its_Mo_above_the_undisturbed_layer's_highest_heavy_atom_Å": 0.3, "bonded_neighbours_Å": {"Mo122": "C125 1.97, C133 2.00, C127 2.02, C129 2.06, C123 2.22, C131 2.68, Mo86 2.96, Mo81 3.02, Mo82 3.32"}, "bader_charges_e": {"Mo122": 1.36}, "work_function_eV": 4.44, "dipole_e_Å": 0.33}]}], "not_searched": ["No further reaction was searched, since in the learned potential the precursor reacts freely with the face itself."], "note_on_the_rates": "The bound precursor hardly leaves at these temperatures, so its metal is taken up however slowly it then reacts.", "rates": {"celsius": [150, 250, 350], "gas_pressure_Pa": 10, "log10_collisions_with_a_site_per_second": [4.2, 4.2, 4.1], "the_whole_molecule": {"vibrations": "estimated", "entropy_of_adsorption_J_per_mol_K_at_250_C_and_1_bar": -232, "desorption": {"log10_prefactor_per_second_at_250_C": 20.0, "arrhenius_activation_energy_eV_at_250_C": {"r²SCAN+rVV10": 4.83, "rev-vdW-DF2": 4.24, "optB88-vdW": 4.01}, "log10_rate_constant_per_second": {"r²SCAN+rVV10": [-37.5, -26.5, -19.0], "rev-vdW-DF2": [-30.5, -20.8, -14.3], "optB88-vdW": [-27.7, -18.6, -12.4], "spread": [9.8, 7.9, 6.6]}}, "log10_share_of_sites_taken_if_it_did_not_react": {"r²SCAN+rVV10": [0.0, 0.0, 0.0], "rev-vdW-DF2": [0.0, 0.0, 0.0], "optB88-vdW": [0.0, 0.0, 0.0], "spread": [0.0, 0.0, 0.0]}}, "reactions": [{"equation": "Mo(CO)₆ → Mo(CO)₅* + CO*", "note": "Its energy rises all the way to its products, with no transition state. By r²SCAN+rVV10 at 150 °C its product mostly falls back, so its rate rests on the assumed further step, and would be higher if that is quicker, as when its parts move apart on the metal or one of them desorbs.", "vibrations": "estimated", "log10_rate_of_first_reaching_its_product_per_site_per_second": {"r²SCAN+rVV10": [4.2, 4.2, 4.1], "rev-vdW-DF2": [4.2, 4.2, 4.1], "optB88-vdW": [4.2, 4.2, 4.1], "spread": [0.0, 0.0, 0.0]}, "log10_rate_per_site_per_second_if_it_were_the_only_reaction": {"r²SCAN+rVV10": [-1.5, -1.2, -1.0], "rev-vdW-DF2": [-1.0, -0.8, -0.7], "optB88-vdW": [-0.4, -0.3, -0.3], "spread": [1.1, 0.9, 0.7]}}, {"equation": "Mo(CO)₆ → its products* (Mo–C parted)", "note": "No barrier was found on the path to its product. By r²SCAN+rVV10 at 150 °C its product mostly falls back, so its rate rests on the assumed further step, and would be higher if that is quicker.", "vibrations": "estimated", "log10_rate_per_site_per_second_if_it_were_the_only_reaction": {"r²SCAN+rVV10": [-12.3, -9.9, -8.2], "rev-vdW-DF2": [-11.7, -9.4, -7.8], "optB88-vdW": [-10.9, -8.7, -7.2], "spread": [1.4, 1.2, 1.0]}}]}}, "run_times": ["annealing of the layer with the learned potential PET-MAD and D3(BJ), 2 runs (121 to 132 atoms): 218 to 293 s each on 16 vCPUs (AMD EPYC, Intel Xeon).", "search for the precursor's poses on the layer with the learned potential PET-MAD and D3(BJ), 2 runs (134 to 145 atoms): 824 to 851 s each on 16 vCPUs (AMD EPYC).", "search for the precursor's reaction in the layer with the learned potential PET-MAD and D3(BJ), 2 runs (134 to 145 atoms): 1,985 to 5,489 s each on 16 vCPUs (AMD EPYC).", "r²SCAN+rVV10 relaxation of a molecule in the DFT code, with the learned potential PET-MAD choosing the steps (13 atoms): 85 s on 8 vCPUs (AMD EPYC).", "r²SCAN+rVV10 single point of a molecule in the DFT code, with a search for lower electronic states (13 atoms): 46 s on 8 vCPUs (AMD EPYC).", "r²SCAN+rVV10 relaxation, with the learned potential PET-MAD choosing the steps, 9 runs (121 to 145 atoms): 62 to 1,009 s each on 16 vCPUs (AMD EPYC, Intel Xeon).", "anneals by molecular dynamics, and relaxations with a learned potential, and not DFT, 4 runs (134 to 145 atoms): 140 to 186 s each on one shared H100.", "r²SCAN+rVV10 single point, with a search for lower electronic states, 11 runs (121 to 145 atoms): 1,032 to 3,569 s each on 16 vCPUs (AMD EPYC, Intel Xeon).", "r²SCAN+rVV10 held relaxation, with the learned potential PET-MAD choosing the steps, 2 runs (145 atoms): 498 to 887 s each on 16 vCPUs (AMD EPYC, Intel Xeon).", "r²SCAN+rVV10 search for a saddle in the DFT code, with the learned potential PET-MAD choosing the steps, 3 runs (134 to 145 atoms): 1,054 to 3,497 s each on 16 vCPUs (AMD EPYC, Intel Xeon).", "rev-vdW-DF2 single point, with a search for lower electronic states, 11 runs (121 to 145 atoms): 555 to 2,089 s each on 16 vCPUs (AMD EPYC, Intel Xeon).", "optB88-vdW single point, with a search for lower electronic states, 11 runs (121 to 145 atoms): 448 to 2,341 s each on 16 vCPUs (AMD EPYC, Intel Xeon).", "rev-vdW-DF2 single point of a molecule in the DFT code, with a search for lower electronic states (13 atoms): 25 s on 8 vCPUs (AMD EPYC).", "optB88-vdW single point of a molecule in the DFT code, with a search for lower electronic states (13 atoms): 25 s on 8 vCPUs (AMD EPYC)."]}